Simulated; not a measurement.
{"material": "amorphous SiO₂/largely crystalline HfO₂ with an oxide layer of 75% La and 25% Li", "family": "dipole layers between amorphous silica and largely crystalline hafnia", "design": {"dopant": "La", "codopant": "Li", "share": 25}, "added_cations_1e14_per_cm2": {"La": 5.44, "Li": 1.81}, "method": "Learned potentials made this structure. NEP89 quenched the two films, and PET-MAD relaxed them, and then, with every mass set to 25 u, melted the middle of the stack at 5000 K, held it at 3200 K for 4.5 ps, cooled it to 1400 K in 9 ps and then to 100 K, and relaxed it. r²SCAN at 500 eV (PAW, Γ point, dipole correction) then relaxed it for up to 12 steps, towards 0.12 eV/Å. Atoms tagged 0 stayed where the potentials put them, and those tagged 2 moved as one body. The undoped stacks' and crystalline oxides' values were calculated beforehand in the DFT code, with the same PAW files. A threshold shift is the vacuum step of a blank, which is the same stack with a layer of HfO₂, less this stack's.", "check_against_measurements": "This method missed its check: for six elements, differences between mean shifts were 0.32 V off, where 0.25 was allowed and predicting no change gives 0.44. That supports a large change's direction, and not its size. The other quantities are unchecked. No measured shift was compared for Li.", "limits": "There is no silicon channel, gate metal or fixed charge, and the layer was put at the interface by hand. The potentials have no explicit long-range electrostatics. PET-MAD's energies favour large dipoles more than r²SCAN's do, so it probably exaggerates differences between layers. The slab's free faces can set its gap. The melt's height is fixed by an assumed volume for each oxide, which the added thickness mostly repeats.", "note": "This is one small glass. Its step scatters from glass to glass by 0.6 to 1.2 V, depending on the layer, so only the mean of many is a prediction. A state's shares are as the DFT code divides it among the atoms, and another division would give other shares.", "zero_of_the_shifts": "The blank only adds HfO₂ to HfO₂, which should shift nothing, yet its vacuum step lies 0.26 ± 0.05 V from that of the stack with no layer, for an unknown cause. So the zero of these shifts is unsure by about that much, and those from the blank were mostly more negative than the measured ones.", "threshold_shift_of_all_cells_V": {"mean": -0.738, "standard_error": 0.068, "cells": 127, "mean_from_the_stack_with_no_layer": -0.471}, "r2SCAN": {"vacuum_step_hafnia_less_silica_eV": -0.872, "slab_gap_eV": 3.731, "highest_filled_state_shares": {"Si": 0.01, "O": 0.94, "Hf": 0.04, "La": 0.01, "Li": 0.0}, "lowest_empty_state_shares": {"Si": 0.02, "O": 0.29, "Hf": 0.03, "La": 0.66, "Li": 0.01}, "threshold_shift_V": -1.53, "largest_force_left_eV_per_angstrom": 0.039, "dopants": {"La": {"effective_coordination_number": 5.57, "oxygen_bond_angstrom": 2.464, "share_of_its_oxygens_on_Si": 0.58, "share_of_its_oxygens_on_Hf": 0.5}, "Li": {"effective_coordination_number": 2.95, "oxygen_bond_angstrom": 1.928, "share_of_its_oxygens_on_Si": 1.0, "share_of_its_oxygens_on_Hf": 0.0}}, "Si_O_Si_bridges": 40, "oxygens_on_one_Si": 16, "O_O_bonds": 0}, "structure_from_the_learned_potentials": {"cell_angstrom": [10.5, 10.5, 29.0], "elements": "Si O O O O O Si Si Si O O Si O O O O Si O Si O O Si Si O O O Si O O Si O O Si Si O Si O Si O O Si Si Si O O O O O Si O O O O O O O O O Si O O O Si O Si O Si O O O Si O Hf Hf Hf O O O O O O O O O O O O Hf Hf Hf O O Hf Hf Hf O Hf Hf O Hf Hf O O O O O Hf O O O Hf Hf O Hf O O O Hf O Hf O O O O O O O O Hf O O O O O O Hf Hf Hf O Hf O O O O O O La O La O O O O O Li O O La La La Li La", "tags": "111000101110100101011000000101000111100011001001010100101011011010010101222211222112211111121122212121211122111121112212211112222212212122211122111111111111111111", "positions_angstrom": [[8.877, 5.385, 11.601], [8.924, 5.276, 9.955], [3.812, 0.0, 9.189], [1.648, 9.165, 5.63], [3.771, 7.743, 5.252], [7.476, 1.032, 5.893], [8.61, 2.89, 13.361], [8.667, 5.42, 8.306], [7.749, 6.525, 16.229], [9.265, 1.429, 13.146], [1.955, 7.307, 16.394], [5.131, 8.196, 6.039], [1.636, 3.24, 12.284], [7.151, 5.95, 8.186], [3.136, 3.356, 7.195], [6.448, 9.13, 13.003], [9.757, 3.975, 6.284], [7.316, 5.55, 12.21], [4.71, 3.02, 7.167], [3.575, 2.575, 10.817], [1.877, 4.143, 9.523], [0.182, 9.459, 6.246], [2.316, 7.725, 5.948], [6.136, 0.165, 7.915], [9.752, 8.157, 5.909], [8.655, 4.036, 7.472], [6.038, 0.501, 6.356], [1.869, 7.491, 11.761], [9.465, 2.635, 5.478], [2.466, 3.757, 11.024], [4.958, 1.707, 6.229], [1.26, 6.576, 5.529], [10.224, 6.617, 6.094], [3.316, 6.817, 11.397], [2.073, 9.729, 15.144], [5.108, 2.589, 10.281], [10.222, 9.035, 15.746], [5.891, 5.716, 7.197], [1.317, 1.88, 8.497], [0.708, 3.971, 7.001], [5.408, 10.455, 9.39], [6.24, 4.273, 12.452], [0.189, 0.71, 8.656], [9.818, 6.382, 7.665], [3.903, 9.92, 12.134], [0.458, 9.828, 7.822], [9.933, 0.17, 5.53], [5.867, 1.176, 10.441], [9.016, 1.282, 6.246], [9.335, 4.026, 12.39], [6.062, 6.858, 6.023], [0.104, 0.378, 10.197], [9.345, 1.273, 7.867], [4.539, 5.926, 8.089], [3.423, 7.503, 9.906], [2.402, 7.455, 7.558], [9.807, 6.653, 12.062], [9.585, 5.311, 5.356], [0.442, 7.72, 12.613], [3.163, 5.214, 11.509], [4.741, 8.423, 7.61], [4.633, 7.408, 12.143], [1.177, 8.36, 15.415], [5.104, 2.772, 8.712], [5.245, 9.038, 11.948], [5.697, 9.625, 5.533], [1.774, 3.389, 8.066], [9.708, 0.993, 15.92], [5.662, 4.224, 6.598], [5.769, 3.901, 10.948], [3.788, 7.325, 8.365], [5.785, 9.165, 10.364], [4.466, 4.493, 23.308], [7.966, 9.745, 23.326], [6.216, 1.828, 22.211], [7.966, 0.713, 21.934], [2.843, 7.861, 20.072], [6.488, 9.76, 19.669], [6.218, 8.451, 23.696], [4.467, 3.24, 21.723], [7.97, 8.494, 21.741], [6.278, 7.282, 20.081], [0.132, 9.282, 12.444], [6.214, 5.64, 23.741], [6.213, 0.394, 23.747], [7.465, 7.552, 15.059], [6.246, 1.894, 19.987], [2.823, 6.033, 17.702], [4.694, 8.587, 19.588], [6.283, 5.951, 18.548], [4.534, 6.989, 18.199], [4.466, 0.712, 21.926], [9.752, 6.112, 18.262], [1.006, 2.943, 19.39], [4.466, 9.747, 23.323], [0.966, 0.714, 21.927], [0.966, 4.494, 23.314], [7.85, 3.215, 19.608], [4.469, 8.492, 21.74], [6.371, 0.676, 18.114], [7.965, 4.492, 23.312], [1.153, 6.408, 18.822], [2.716, 0.397, 23.744], [8.179, 5.107, 19.102], [4.579, 10.003, 18.146], [10.494, 4.141, 18.039], [2.718, 7.083, 22.22], [9.713, 3.201, 23.687], [9.664, 2.384, 20.074], [4.791, 2.213, 17.769], [4.309, 3.038, 19.54], [0.906, 8.375, 19.585], [9.719, 8.453, 23.697], [8.239, 8.735, 19.46], [5.829, 4.346, 19.536], [0.74, 1.68, 17.828], [7.967, 5.968, 21.928], [9.716, 1.831, 22.215], [0.898, 7.344, 14.119], [9.718, 7.084, 22.222], [2.718, 5.641, 23.741], [1.568, 9.668, 18.171], [9.827, 9.932, 19.703], [9.58, 7.203, 20.168], [2.688, 1.87, 20.046], [2.718, 3.201, 23.679], [0.962, 3.241, 21.73], [9.717, 0.396, 23.748], [2.716, 1.83, 22.21], [7.966, 3.241, 21.726], [2.769, 4.247, 18.982], [9.716, 5.641, 23.742], [0.968, 5.966, 21.927], [3.179, 2.154, 14.961], [0.967, 8.491, 21.74], [9.74, 2.932, 16.47], [0.966, 9.748, 23.322], [6.217, 7.083, 22.22], [6.215, 3.199, 23.68], [10.168, 10.228, 17.533], [8.372, 3.269, 14.947], [9.952, 8.167, 18.033], [4.468, 5.966, 21.923], [2.716, 8.453, 23.694], [3.547, 4.811, 16.349], [8.073, 10.05, 17.669], [1.083, 1.171, 13.982], [9.179, 5.766, 16.328], [5.781, 3.138, 15.665], [6.565, 5.396, 16.537], [7.028, 2.906, 12.914], [0.634, 3.202, 15.115], [6.262, 0.775, 16.007], [7.814, 2.436, 17.754], [9.485, 0.115, 11.656], [7.664, 7.296, 17.762], [5.162, 4.512, 13.613], [2.27, 9.885, 10.616], [7.85, 9.946, 14.936], [3.01, 0.642, 16.916], [6.609, 7.218, 13.405], [2.588, 4.323, 14.366]]}, "structure_after_r2SCAN": {"cell_angstrom": [10.5, 10.5, 29.0], "elements": "Si O O O O O Si Si Si O O Si O O O O Si O Si O O Si Si O O O Si O O Si O O Si Si O Si O Si O O Si Si Si O O O O O Si O O O O O O O O O Si O O O Si O Si O Si O O O Si O Hf Hf Hf O O O O O O O O O O O O Hf Hf Hf O O Hf Hf Hf O Hf Hf O Hf Hf O O O O O Hf O O O Hf Hf O Hf O O O Hf O Hf O O O O O O O O Hf O O O O O O Hf Hf Hf O Hf O O O O O O La O La O O O O O Li O O La La La Li La", "tags": "111000101110100101011000000101000111100011001001010100101011011010010101222211222112211111121122212121211122111121112212211112222212212122211122111111111111111111", "positions_angstrom": [[8.95, 5.372, 11.555], [8.965, 5.278, 9.922], [3.82, 0.018, 9.163], [1.648, 9.165, 5.63], [3.771, 7.743, 5.252], [7.476, 1.032, 5.893], [8.7, 2.86, 13.251], [8.667, 5.42, 8.306], [8.124, 6.521, 15.975], [9.296, 1.38, 13.024], [2.312, 7.262, 16.19], [5.131, 8.196, 6.039], [1.668, 3.256, 12.231], [7.151, 5.95, 8.186], [3.136, 3.356, 7.195], [6.503, 9.148, 12.927], [9.757, 3.975, 6.284], [7.402, 5.568, 12.162], [4.71, 3.02, 7.167], [3.645, 2.622, 10.829], [1.908, 4.159, 9.504], [0.182, 9.459, 6.246], [2.316, 7.725, 5.948], [6.136, 0.165, 7.915], [9.752, 8.157, 5.909], [8.655, 4.036, 7.472], [6.038, 0.501, 6.356], [1.894, 7.503, 11.652], [9.465, 2.635, 5.478], [2.512, 3.78, 10.994], [4.958, 1.707, 6.229], [1.26, 6.576, 5.529], [10.224, 6.617, 6.094], [3.361, 6.835, 11.377], [2.418, 9.657, 14.907], [5.163, 2.595, 10.273], [10.581, 9.071, 15.561], [5.891, 5.716, 7.197], [1.317, 1.88, 8.497], [0.708, 3.971, 7.001], [5.411, 10.457, 9.383], [6.327, 4.302, 12.377], [0.189, 0.71, 8.656], [9.818, 6.382, 7.665], [3.922, 9.913, 12.053], [0.458, 9.828, 7.822], [9.933, 0.17, 5.53], [5.895, 1.171, 10.429], [9.016, 1.282, 6.246], [9.399, 3.98, 12.262], [6.062, 6.858, 6.023], [0.123, 0.368, 10.192], [9.345, 1.273, 7.867], [4.539, 5.926, 8.089], [3.486, 7.522, 9.898], [2.402, 7.455, 7.558], [9.89, 6.616, 12.03], [9.585, 5.311, 5.356], [0.511, 7.687, 12.568], [3.207, 5.235, 11.487], [4.741, 8.423, 7.61], [4.67, 7.418, 12.129], [1.505, 8.329, 15.243], [5.104, 2.772, 8.712], [5.275, 9.042, 11.908], [5.697, 9.625, 5.533], [1.774, 3.389, 8.066], [10.021, 1.019, 15.7], [5.662, 4.224, 6.598], [5.877, 3.909, 10.879], [3.788, 7.325, 8.365], [5.802, 9.153, 10.317], [4.834, 4.47, 23.058], [8.334, 9.722, 23.076], [6.583, 1.806, 21.961], [8.334, 0.69, 21.683], [3.218, 7.8, 19.802], [6.849, 9.745, 19.455], [6.585, 8.428, 23.445], [4.835, 3.217, 21.473], [8.337, 8.472, 21.49], [6.656, 7.259, 19.833], [0.13, 9.232, 12.433], [6.581, 5.617, 23.49], [6.58, 0.371, 23.497], [7.851, 7.547, 14.801], [6.6, 1.88, 19.753], [3.199, 6.034, 17.548], [5.073, 8.556, 19.345], [6.665, 5.94, 18.293], [4.93, 6.987, 17.943], [4.834, 0.69, 21.676], [10.113, 6.111, 18.025], [1.358, 2.92, 19.149], [4.833, 9.724, 23.072], [1.333, 0.691, 21.676], [1.333, 4.471, 23.063], [8.195, 3.212, 19.38], [4.836, 8.47, 21.489], [6.714, 0.655, 17.902], [8.332, 4.47, 23.061], [1.502, 6.397, 18.61], [3.084, 0.374, 23.494], [8.539, 5.094, 18.858], [4.962, 9.953, 17.906], [10.856, 4.146, 17.825], [3.085, 7.06, 21.97], [10.08, 3.178, 23.436], [10.017, 2.372, 19.832], [5.104, 2.179, 17.553], [4.646, 3.028, 19.312], [1.276, 8.37, 19.336], [10.087, 8.43, 23.446], [8.598, 8.725, 19.232], [6.183, 4.321, 19.232], [1.072, 1.67, 17.596], [8.334, 5.945, 21.678], [10.083, 1.808, 21.965], [1.113, 7.268, 14.01], [10.085, 7.061, 21.971], [3.085, 5.619, 23.491], [1.927, 9.663, 17.934], [10.178, 9.922, 19.473], [9.93, 7.186, 19.918], [3.044, 1.849, 19.803], [3.085, 3.178, 23.428], [1.329, 3.218, 21.479], [10.085, 0.373, 23.497], [3.084, 1.807, 21.959], [8.333, 3.218, 21.476], [3.122, 4.255, 18.801], [10.083, 5.618, 23.491], [1.335, 5.943, 21.677], [3.319, 2.143, 14.775], [1.334, 8.469, 21.489], [9.991, 2.953, 16.305], [1.334, 9.725, 23.072], [6.584, 7.061, 21.969], [6.582, 3.176, 23.43], [10.506, 10.246, 17.318], [8.564, 3.262, 14.829], [10.325, 8.165, 17.8], [4.835, 5.943, 21.672], [3.084, 8.431, 23.443], [3.892, 4.776, 16.209], [8.414, 10.044, 17.438], [1.257, 1.202, 13.869], [9.545, 5.745, 16.084], [6.012, 3.183, 15.498], [6.923, 5.411, 16.276], [7.092, 2.936, 12.889], [0.822, 3.261, 14.916], [6.543, 0.768, 15.806], [8.162, 2.416, 17.544], [9.519, 0.069, 11.614], [8.042, 7.288, 17.501], [5.238, 4.564, 13.512], [2.271, 9.841, 10.549], [8.12, 9.965, 14.741], [3.4, 0.558, 16.633], [6.757, 7.252, 13.299], [2.755, 4.383, 14.274]]}, "run_times": ["melt and quench of 2 cells with the learned potential PET-MAD, 64 runs (162 atoms): 2,010 to 5,324 s each on 4 vCPUs (AMD EPYC, Intel Xeon).", "r²SCAN relaxation, 127 runs (162 atoms): 122 to 1,111 s each on 16 vCPUs (AMD EPYC, Intel Xeon).", "HSE06 single point, 4 runs (162 atoms): 418 to 564 s each on 16 vCPUs (AMD EPYC)."]}